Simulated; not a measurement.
{"what": "Modifying a surface, as before an etch: S replaced by 2 O, on a monolayer of MoS₂", "coverage": "1 exchange in the cell, which is 0.7 per nm², or 1/16 for each (1×1) cell of the unreconstructed face", "series": "The coverage changes, through 1, 4, 8, 12 and 16 in the cell.", "method": "Plane-wave PAW DFT in our DFT code, with a smooth cutoff centred on 570 eV, a Γ-centred 3×3 mesh, a dipole correction, and Gaussian smearing of 0.02 eV, extrapolated to zero. Slabs and gases were relaxed in r²SCAN+rVV10. RPBE, rev-vdW-DF2 and HSE06 are single points on the r²SCAN+rVV10 structures and lattice, and of those only rev-vdW-DF2 has dispersion. The cell keeps the untreated lattice, so a modified layer can be strained. Energies have no zero-point, thermal or spin–orbit terms, and none is a barrier. Each slab's energy had a search for lower electronic states, spin-polarised ones included (a lighter one in HSE06). Each gas is the lowest of a few shapes, in each functional's own lowest spin, which needn't be the measured ground state.", "starting_surface": "Mo₁₆S₃₂, over 139.5 Å². The sheet has the bulk crystal's lattice, and its lowest plane of atoms is held.", "search": "Basin hopping with short anneals, on the learned potentials PET-MAD-XS and PET-MAD-S (1.6), which have no spin, tried 6,980 structures, with the added atoms on the surface, in its bonds and beneath it. The lowest structures at a neighbouring coverage (after a further search) were also tried here, first on a learned potential. The surface's own atoms could move, but none was added or lost beyond the exchange, which fixes only the net composition. A structure didn't count if a molecule had come off, if two like added atoms had bonded, if one lay among the held atoms, or if it stood over 6 Å above the starting top. DFT calculated 11 of them and relaxed 4, with PET-MAD-S choosing the optimiser's steps. The lowest in this cell needn't be the real surface's form, nor one that it can reach.", "known_errors": "This surface's values haven't been checked against measurements. On elemental metals, r²SCAN+rVV10 overbound 14 measured adatoms by a mean 12% of their bonds (0.41 eV), and RPBE erred by 5%. Against nine measured enthalpies of reactions among main-group gases, the bare electronic energies were off by a mean 2% (0.16 eV) in r²SCAN+rVV10, 8% in RPBE, 5% in rev-vdW-DF2 and 2% in HSE06. Against four of tungsten's fluorides, which also lack spin–orbit coupling, r²SCAN+rVV10 overbound by a mean 7% (0.9 eV). Removal energies haven't been checked against measurements, and aren't etch rates. They can jump by several eV between coverages, with how well the hole heals. Of about 1,600 whose remaining atoms another calculation also reached, a fifth were over 10% lower with the rest in its lowest known form. RPBE's removal energies can be far below the others'. In one test each on Si, TiN and HfO₂, relaxing the slabs in RPBE at its own volume raised them by 1, 5 and 19% (up to 0.65 eV), which closed under a fifth of that difference. A second search, twice as hard and from another seed, ended over 0.05 eV a cell above or below the first in 3 of 78 plain overlayers, and in 33 of 76 rebuilt layers. Those 33 differed by a median 3% of the mean reaction energy (0.04 eV), and four by over 10%. On the same structures and one k-point, VASP differed from our DFT code by a mean 0.7% in both 173 reaction energies (0.01 eV) and 100 removal energies (0.03 eV).", "lowest_structure_in_r²SCAN+rVV10": "The added atoms lie on the surface, and break none of its back bonds.", "reaction_energies_eV (negative is downhill)": [{"reaction": "S(surface) + 2 H₂O(g) → 2 O(surface) + H₂S(g) + H₂(g)", "mean_from_the_starting_surface": {"r²SCAN+rVV10": 3.04, "RPBE": 3.0, "rev-vdW-DF2": 2.98, "HSE06": 3.67}, "methods_on_its_sign": "they agree"}, {"reaction": "S(surface) + O₂(g) → 2 O(surface) + 1/2 S₂(g)", "mean_from_the_starting_surface": {"r²SCAN+rVV10": -1.11, "RPBE": -0.96, "rev-vdW-DF2": -1.1, "HSE06": -0.62}, "methods_on_its_sign": "they agree"}], "taking_off_an_atom": {"about": "The energy to take one atom of the surface into the gas, alone or with ligands from within 5 Å. PET-MAD-S ranked up to 12 unlike atoms that have enough within that reach, mostly with only their own and the nearest others, and DFT relaxed what the easiest of those left behind. That had no further search, so each value is an upper bound on its reaction's energy in this cell. A lone atom was taken from a modified site. Bonds and moves are net changes, since a like atom can drop into the hole. Only these products were tried.", "from_this_surface": [{"leaves_as": "SO(g)", "its_unpaired_electrons_in_r²SCAN+rVV10": 2, "energy_eV": {"r²SCAN+rVV10": 3.76, "RPBE": 2.67, "rev-vdW-DF2": 3.67, "HSE06": 3.49}, "methods_on_the_sign": "they agree", "bonds_cut": {"Mo–S": 3}, "its_ligands": "It had 1 of its 1 ligand already.", "atoms_tried": 4, "largest_move_of_the_rest_Å": 0.07}, {"leaves_as": "SO₂(g)", "its_unpaired_electrons_in_r²SCAN+rVV10": 0, "energy_eV": {"r²SCAN+rVV10": 5.14, "RPBE": 3.44, "rev-vdW-DF2": 4.82, "HSE06": 4.54}, "methods_on_the_sign": "they agree", "bonds_cut": {"Mo–S": 3, "Mo–O": 3, "O–S": 1}, "its_ligands": "It had none of its 2 ligands, and took 2 from other atoms.", "atoms_tried": 1, "largest_move_of_the_rest_Å": 0.15}], "from_the_starting_surface": [{"leaves_as": "S(g)", "its_unpaired_electrons_in_r²SCAN+rVV10": 2, "energy_eV": {"r²SCAN+rVV10": 6.11, "RPBE": 5.17, "rev-vdW-DF2": 6.06, "HSE06": 5.93}, "methods_on_the_sign": "they agree", "bonds_cut": {"Mo–S": 3}, "atoms_tried": 1, "largest_move_of_the_rest_Å": 0.07}]}, "the_modified_layer": {"about": "All in r²SCAN+rVV10, as means over each group. For the surface's own atoms, two numbers are the values before and after the modification. Bonds are judged by distance. A back bond joins two of the starting surface's atoms, other than H and terminal groups, and counts as broken once it's 25% longer or another atom has gone into it. ICOHP (more negative for a stronger covalent bond, and not a bond energy) and the bond order ICOBI come from our DFT code's own, still provisional projection, and compare only between bonds of the same elements. Bader's charges are left out where their basins are in doubt. Löwdin's depend on the projection, and show only trends.", "added_atoms": [{"atoms": "1 O, bonded to 3 Mo", "height_over_those_Å": 1.09, "Bader_charge_e": -1.05, "Löwdin_charge_e": -0.62, "O–Mo": {"length_Å": 2.081, "ICOHP_eV": -3.74, "ICOBI": 0.56}}, {"atoms": "1 O, bonded to 1 S", "height_over_those_Å": 1.47, "Bader_charge_e": -1.22, "Löwdin_charge_e": -0.65, "O–S": {"length_Å": 1.472, "ICOHP_eV": -12.47, "ICOBI": 1.11}}], "lowest_and_highest_added_atom_over_the_starting_top_Å": [-0.47, 1.39], "mean_distance_to_the_nearest_like_added_atom_Å": {"O": 6.61}, "the_surface's_atoms": [{"atoms": "3 Mo, bonded to 1 O of the added atoms", "rise_Å": 0.0, "Bader_charge_e": [1.33, 1.46], "change_of_Löwdin_charge_e": 0.15, "back_bonds_an_atom": {"before": 6.0, "kept": 5.0, "lost_in_the_exchange": 1.0}, "kept_back_bonds": {"to": "S", "length_Å": [2.404, 2.403], "ICOHP_eV": [-3.46, -3.48], "ICOBI": [0.652, 0.663]}}, {"atoms": "1 S, bonded to 1 O of the added atoms", "rise_Å": -0.08, "Bader_charge_e": [-0.66, 0.55], "change_of_Löwdin_charge_e": 0.98, "back_bonds_an_atom": {"before": 3.0, "kept": 3.0}, "kept_back_bonds": {"to": "Mo", "length_Å": [2.403, 2.375], "ICOHP_eV": [-3.46, -3.52], "ICOBI": [0.652, 0.561]}}], "broken_back_bonds_in_the_cell": 0}, "levels_eV": {"about": "The edges are the highest filled and lowest empty levels on the mesh, from the vacuum over the top face.", "edges": {"r²SCAN+rVV10": {"before": {"whole_slab": [-6.16, -4.4]}, "after": {"whole_slab": [-6.44, -4.79]}}, "HSE06": {"before": {"whole_slab": [-6.38, -4.23]}, "after": {"whole_slab": [-6.74, -4.66]}}}, "rise_of_the_vacuum_level_over_the_held_atoms'_potential": {"r²SCAN+rVV10": 0.35, "RPBE": 0.34, "rev-vdW-DF2": 0.34, "HSE06": 0.38}}, "other_structures": {"others_that_r²SCAN+rVV10_relaxed_to_within_0.01_to_0.2_eV_a_cell": 2, "some_with_other_sites_or_bonds (which needn't be the next lowest)": [{"r²SCAN+rVV10_energy_above_this_one_eV_a_cell": 0.5, "added_atoms": "2 O bonded to 3 Mo. Broken bonds of the surface's own: 3. New ones: 1."}]}, "structure": {"about": "Relaxed in r²SCAN+rVV10, in Cartesian Å, and without its 0 deepest atoms.", "cell": [[12.693, 0.0, 0.0], [-6.346, 10.992, 0.0], [0.0, 0.0, 23.0]], "added": ["O 7.93 0.92 6.51", "O 1.59 0.92 4.65"], "others": ["S 9.52 3.66 5.13", "S 6.34 3.66 5.13", "S 4.72 0.92 5.13", "S 11.15 0.92 5.13", "S 0.00 9.16 5.13", "S 3.18 9.16 5.13", "S -1.59 6.41 5.12", "S 4.76 6.41 5.12", "S 7.93 6.42 5.12", "S 6.37 9.20 5.12", "S -3.19 9.20 5.12", "S 3.15 3.63 5.12", "S 0.02 3.63 5.12", "S 1.59 6.41 5.12", "S 7.93 0.92 5.04", "Mo 7.93 4.58 3.57", "Mo 4.76 4.58 3.57", "Mo -1.59 4.58 3.57", "Mo 6.35 7.34 3.57", "Mo -3.18 7.34 3.57", "Mo 3.18 7.33 3.57", "Mo 0.00 7.33 3.57", "Mo -1.59 10.08 3.57", "Mo 4.76 10.08 3.57", "Mo 1.59 4.57 3.56", "Mo 6.32 1.85 3.56", "Mo 9.55 1.85 3.56", "Mo 1.59 10.06 3.56", "Mo -4.76 10.14 3.56", "Mo 0.05 1.80 3.56", "Mo 3.12 1.80 3.56", "S 7.93 6.41 2.01", "S 7.93 0.92 2.01", "S 6.35 3.67 2.01", "S 4.76 6.41 2.01", "S 9.52 3.67 2.01", "S -1.59 6.41 2.01", "S 0.00 9.16 2.01", "S 3.17 9.16 2.01", "S 1.59 6.41 2.01", "S -3.17 9.16 2.01", "S 6.35 9.16 2.01", "S 3.17 3.67 2.01", "S 4.76 0.92 2.01", "S 11.10 0.92 2.01", "S 0.00 3.67 2.01", "S 1.59 0.92 2.00"]}, "run_times": ["r²SCAN+rVV10 relaxation of the starting surface in our DFT code, with other functionals' single points (48 atoms): 445 s on 16 vCPUs (AMD EPYC).", "r²SCAN+rVV10 relaxations of a gas in our DFT code, with other functionals' single points, 8 runs (1 to 3 atoms): 29 to 800 s each on 8 vCPUs (AMD EPYC).", "relaxations with the treatment undone, on the learned potential PET-MAD-S (1.6): 35 s on 16 vCPUs (Intel Xeon Platinum 8488C).", "r²SCAN+rVV10 relaxations of the surfaces that products leave behind, in our DFT code, with other functionals' single points, 2 runs (46 to 47 atoms): 593 to 2,435 s each on 16 vCPUs (AMD EPYC).", "HSE06 single points in our DFT code, from r²SCAN+rVV10's states (47 atoms): 60 s on one H100.", "basin hopping on the learned potentials PET-MAD-XS and PET-MAD-S (1.6), 3 runs (49 atoms): 453 to 550 s each on 16 vCPUs (AMD EPYC, Intel Xeon).", "r²SCAN+rVV10 relaxations of a coverage's candidates in our DFT code, with other functionals' single points (49 atoms): 1,640 s on 16 vCPUs (AMD EPYC).", "relaxations with a learned potential, and not DFT (49 atoms): 2 s on one shared H100.", "HSE06 single points in our DFT code, from r²SCAN+rVV10's states (46 atoms): 77 s on one H200.", "a look for atoms to remove, on the learned potential PET-MAD-S (1.6): 70 s on 16 vCPUs (Intel Xeon)."]}